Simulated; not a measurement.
{"property": "formation energy and charge levels of a defect in a 2D semiconductor or insulator", "host": "monolayer PdSe₂ (pentagonal)", "formula": "PdSe2", "defect": "Cu on a site of Se", "symbol": "Cu_Se", "series": ["Atoms on a site of Se, in monolayer PdSe₂, with what is put in changing", "Monolayers with Cu on the site of an anion, with the host changing"], "method": "Plane-wave PAW DFT in our DFT code, on a free-standing monolayer that repeats only in its plane, with no symmetry and no vibrations. r²SCAN+rVV10 made 91 rough relaxations in a cell of 48 sites at one k-point, from different sites, remade bonds, random moves and net spins, and from the lowest neutral shapes among 120 relaxations in a learned potential. The search had no starts from the learned potential PET-MAD. In 3,051 other cases its starts gave a neutral form over 0.1 eV (4% of a typical gap) below the other first starts' in 1.0%, and such a form of another defect in 2.4%. That test covered only neutral states. r²SCAN+rVV10 relaxed the lowest few at each charge in the main cell of 72 sites at Γ, and HSE06, which has no dispersion here, relaxed the lowest few of those, and each charge's shape at the next. r²SCAN+rVV10 also tried HSE06's lowest. rev-vdW-DF2 relaxed only r²SCAN+rVV10's lowest, or failing that HSE06's. Each of these three functionals has its own lattice, which is held. Forces were brought under 0.025 eV/Å. The charges from −2 to +2 were tried. The screened hybrid is a single point on HSE06's structure. It is r²SCAN with a share of exact exchange that follows the sheet's calculated screening, from 7% at short range to 100% at long range. Spin–orbit coupling is only in the values that name it, which are single points with any moment along the normal. Each listed charge's lowest state in the main cell was tested by our DFT code's search for lower electronic states. A charged cell is corrected to a lone defect by our own form of the dielectric-slab correction (after Komsa and others, Phys. Rev. X 4, 031044), with r²SCAN+rVV10's static polarisabilities and the far atoms' potentials. The large cell has 180 sites.", "lab_check_and_known_error": "This kind missed its lab check for levels, sites and ionisation energies, and passed it for the type of doping. The levels were measured by tunnelling in Mo and W dichalcogenides on substrates, while these sheets are free, and are themselves uncertain by 0.1 to 0.35 eV. With spin–orbit shifts added, HSE06's one-electron levels missed 21 measured depths by 0.30 eV on average (14% of the gap, against a mark of 10%), mostly by being shallower, and ordered 87% of clearly different pairs rightly. Its charge transition levels missed 12 by 0.29 eV (15%), the screened hybrid's by 0.27 (14%), and both ordered only 55% rightly. HSE06 had the measured type of doping in 24 of 26 cases, and the site, shape or spin in 10 of 14, some of them measured on thicker crystals, and two hosts' ionisation energies missed by 3% on average. Before doubtful measurements were set aside those were 25 of 29, 10 of 15 and, for three hosts, 6%. No formation energy was checked against a measurement. In r²SCAN+rVV10, and mostly in Mo and W dichalcogenides, a cell about twice as large moved formation energies and levels by 0.02 eV on average (under 1% of the mean energy or gap), though a shallow carrier's can move by 0.2. In that functional VASP repeated 49 formation energies to 0.02 eV on average (0.7% of their mean size), and 99 levels to under 0.01 eV (0.3% of the gap). In 59 cases from across this kind, a search with three times the starts found an HSE06 state that was over 0.1 eV lower (4% of a typical gap) at 10 of 195 charges, by up to 0.85 eV, though at none in a Mo or W dichalcogenide.", "definitions": "A defect counts as named while its guests stay near their sites and no other atom leaves its own by most of a bond. Other defects of the same atoms, such as swaps, weren't searched in full. Charge transition levels are thermodynamic, between the lowest shapes and spins found at each charge, and include the weakly screened energy of charging a sheet in vacuum. Of the band gaps, only the screened hybrid's and G₀W₀'s have that energy too, so a level just beyond another method's edge (a negative depth) can be inside a free sheet's gap. The screened hybrid's depths can be a few tenths of an eV too large, as its gap is mostly wider than G₀W₀'s and lacks spin–orbit coupling. A substrate or a dielectric would narrow the gap, and make donors and acceptors shallower. A carrier spreads over the cell if its mean weight on the outer half of the atoms is over 60% of that on all. A charge that is only such a carrier isn't counted, and a method that doesn't hold a charge has no value for its levels. A defect that is positive at mid-gap acts as a donor, and one that is negative as an acceptor, while a neutral one may still be a deep trap. There two charges are given where a level lies within 0.1 eV, and a neutral defect's spread carrier counts as given up. The screening length is 2π times the in-plane polarisability. One-electron levels are Kohn–Sham eigenvalues above that method's valence band, aligned by the far atoms with no charge correction. They're among the ten bands on either side of the last filled one, less those that spread over the cell. Without spin or spin–orbit coupling each holds two electrons. HSE06's solid reservoirs have r²SCAN+rVV10's cells, which are scaled to its own minimum unless they hold layers, chains or molecules. In a limit that is rich in one of the host's elements, the monolayer sets the other's, and no further compound is considered. A method in which the monolayer is unstable against its elements has no such limits. Heights count from the bent sheet, and nearest atoms are in Å from the defect's middle, with z along the normal. Moments are Hirshfeld's. A small v is a vacancy.", "notes": ["HSE06 suits metals poorly, so its formation energies that rest on metallic Pd are less sure, though the levels don't rest on that. In HSE06, r²SCAN+rVV10 and rev-vdW-DF2 that metal has a cohesion of about 3.0, 4.4 and 4.0 eV an atom.", "Cu_Se(-1) bends or strains the whole cell, so its energy depends on the cell's size.", "At the charge +2, r²SCAN+rVV10 didn't hold a further hole at the defect.", "In HSE06 the level to the charge -2 lies well inside the conduction band, and isn't listed."], "host_values": {"lattice_constants_Å": {"HSE06": [5.681, 5.846], "r²SCAN+rVV10": [5.642, 5.846], "rev-vdW-DF2": [5.678, 5.882]}, "bonds_in_HSE06_Å": {"Se–Se": [2.37], "Pd–Se": [2.43, 2.44]}, "band_gap_eV": {"HSE06": 2.21, "screened hybrid": 2.8, "r²SCAN+rVV10": 1.61, "rev-vdW-DF2": 1.39, "r²SCAN+rVV10 with spin–orbit coupling": 1.6, "G₀W₀ from r²SCAN, on HSE06's structure": 2.54}, "valence_band_from_the_vacuum_eV": {"HSE06": -5.97, "screened hybrid": -6.3, "r²SCAN+rVV10": -5.61, "rev-vdW-DF2": -5.6, "r²SCAN+rVV10 with spin–orbit coupling": -5.61}, "static_screening_length_in_r²SCAN+rVV10_Å": 28.5, "formation_energy_eV_per_formula_unit": {"HSE06": -1.3, "r²SCAN+rVV10": -0.51, "rev-vdW-DF2": -0.38}}, "formation_energy_when_neutral_eV": {"from fcc Cu and solid Se (P3_121)": {"HSE06": 2.75, "r²SCAN+rVV10": 2.8, "rev-vdW-DF2": 2.49, "r²SCAN+rVV10 in the large cell": 2.8}, "on the two limits": "They are lower bounds, since a guest's own compounds with the host's elements may form first, which can raise them by several eV.", "Se-rich, with Cu from fcc Cu": {"HSE06": 2.75, "r²SCAN+rVV10": 2.8, "rev-vdW-DF2": 2.49}, "Pd-rich, with Cu from fcc Cu": {"HSE06": 2.1, "r²SCAN+rVV10": 2.55, "rev-vdW-DF2": 2.3}}, "charge_with_the_Fermi_level_at_mid_gap": {"HSE06": "0", "screened hybrid": "0", "r²SCAN+rVV10": "0", "rev-vdW-DF2": "0"}, "charges_stable_within_the_gap": {"HSE06": [1, 0, -1], "screened hybrid": [1, 0, -1]}, "charge_transition_levels": [{"transition": "(+1/0)", "from_the_vacuum_eV": {"HSE06": -5.42, "screened hybrid": -5.5, "r²SCAN+rVV10": -5.41, "rev-vdW-DF2": -5.51, "r²SCAN+rVV10 with spin–orbit coupling": -5.41, "r²SCAN+rVV10 in the large cell": -5.38}, "above_the_valence_band_eV": {"HSE06": 0.55, "screened hybrid": 0.8, "r²SCAN+rVV10": 0.2, "rev-vdW-DF2": 0.08, "r²SCAN+rVV10 with spin–orbit coupling": 0.19, "r²SCAN+rVV10 in the large cell": 0.23}, "below_the_conduction_band_eV": {"HSE06": 1.66, "screened hybrid": 2.0, "r²SCAN+rVV10": 1.41, "rev-vdW-DF2": 1.31, "r²SCAN+rVV10 with spin–orbit coupling": 1.41, "r²SCAN+rVV10 in the large cell": 1.38}}, {"transition": "(0/-1)", "from_the_vacuum_eV": {"HSE06": -4.58, "screened hybrid": -4.67, "r²SCAN+rVV10": -4.61, "rev-vdW-DF2": -4.69, "r²SCAN+rVV10 with spin–orbit coupling": -4.61, "r²SCAN+rVV10 in the large cell": -4.61}, "above_the_valence_band_eV": {"HSE06": 1.39, "screened hybrid": 1.63, "r²SCAN+rVV10": 1.0, "rev-vdW-DF2": 0.9, "r²SCAN+rVV10 with spin–orbit coupling": 1.0, "r²SCAN+rVV10 in the large cell": 1.0}, "below_the_conduction_band_eV": {"HSE06": 0.82, "screened hybrid": 1.17, "r²SCAN+rVV10": 0.61, "rev-vdW-DF2": 0.49, "r²SCAN+rVV10 with spin–orbit coupling": 0.61, "r²SCAN+rVV10 in the large cell": 0.61}}], "agreement_of_the_methods": "HSE06, r²SCAN+rVV10 and rev-vdW-DF2 agree on the sign of the formation energy from the elements, and span 0.31 eV, or 11% of the largest. HSE06, screened hybrid, r²SCAN+rVV10 and rev-vdW-DF2 agree on its charge at mid-gap. From the vacuum, the 4 functionals' (+1/0) levels span 0.10 eV, or 5% of HSE06's gap. From the vacuum, the 4 functionals' (0/-1) levels span 0.11 eV, or 5% of HSE06's gap.", "states": [{"charge": 1, "method": "HSE06", "net_spin_μB": 0, "structure": "One Cu lies 0.38 Å outwards and 0.54 Å sideways from a site of Se, with 2 Se at 2.29 and 2.52 Å and 2 Pd at 2.55 and 2.61 Å. Around a taken site of Se, Pd–Se has closed from 3.60 to 3.02 Å and Pd–Se has closed from 3.74 to 3.24 Å. The sheet bends by 0.2 Å across the cell.", "Bader_charges_e": ["Cu +0.39"], "one_electron_levels_in_the_gap_eV": {"HSE06": ["1.29: empty, 52% on Se, 41% on Pd, 7% on Cu", "1.45: empty, 52% on Se, 41% on Pd, 7% on Cu", "2.07: empty, 55% on Se, 40% on Pd, 5% on Cu"], "r²SCAN+rVV10 with spin–orbit coupling": ["0.72 (×2): empty", "0.85 (×2): empty", "1.46 (×2): empty"]}, "charge_correction_eV": 0.66, "nearest_atoms": ["Cu 0.00 0.00 1.01", "Se -1.14 1.47 -0.32", "Se 1.11 -2.20 0.47", "Pd 1.87 1.25 -0.30", "Pd -1.11 -1.76 -0.47", "Se 2.52 -1.02 -1.02", "Se 1.45 3.37 0.75", "Pd -3.67 1.01 0.04", "Pd -0.81 3.97 0.17"], "next_states_found": [{"higher_by_eV": {"HSE06": 0.12}, "net_spin_μB": 0, "structure": "One Cu lies 2.03 Å inwards and 0.57 Å sideways from a site of Se, with 2 Se at 2.26 and 2.49 Å and 2 Pd at 2.52 and 2.57 Å. The sheet bends by 0.2 Å across the cell."}]}, {"charge": 0, "method": "HSE06", "net_spin_μB": 1, "structure": "One Cu lies 0.07 Å inwards and 0.30 Å sideways from a site of Se, with 1 Se at 2.25 Å and 3 Pd at 2.48, 2.60 and 3.21 Å. The sheet bends by 0.2 Å across the cell.", "largest_moments_μB": ["Cu 0.24", "Pd 0.21", "Se 0.18", "Se 0.12"], "Bader_charges_e": ["Cu +0.28"], "one_electron_levels_in_the_gap_eV": {"HSE06": ["0.46: up, filled, 53% on Se, 29% on Pd, 18% on Cu", "1.51: up, empty, 49% on Se, 42% on Pd, 9% on Cu", "1.35: down, empty, 48% on Se, 31% on Pd, 21% on Cu", "1.71: down, empty, 47% on Se, 44% on Pd, 9% on Cu"], "r²SCAN+rVV10 with spin–orbit coupling": ["0.26: filled", "0.68: empty", "1.02: empty", "1.12: empty"]}, "nearest_atoms": ["Cu 0.00 0.00 0.52", "Se -0.87 1.42 -1.00", "Pd 2.41 0.63 -0.23", "Pd -0.27 -2.36 -0.20", "Pd -3.07 0.65 -0.15", "Se 1.83 2.82 0.62", "Se -2.47 -1.58 -0.89", "Se 1.90 -2.93 0.66", "Se 3.12 -1.62 -0.89", "Pd -0.33 3.63 -0.13"], "next_states_found": [{"higher_by_eV": {"HSE06": 0.0}, "net_spin_μB": 1, "structure": "One Cu lies 0.46 Å sideways from a site of Se, with 2 Se at 2.28 and 2.59 Å and 2 Pd at 2.49 and 2.57 Å. The sheet bends by 0.5 Å across the cell."}]}, {"charge": -1, "method": "HSE06", "net_spin_μB": 0, "structure": "One Cu lies 0.90 Å inwards and 0.40 Å sideways from a site of Se, with 2 Se at 2.27 and 2.85 Å and 3 Pd at 2.44, 2.53 and 3.10 Å. The sheet bends by 0.6 Å across the cell.", "Bader_charges_e": ["Cu +0.24"], "one_electron_levels_in_the_gap_eV": {"HSE06": ["0.09 (×2): filled, 66% on Se, 28% on Pd, 6% on Cu", "0.69: filled, 54% on Se, 30% on Pd, 16% on Cu", "1.91: empty, 46% on Se, 45% on Pd, 9% on Cu"], "r²SCAN+rVV10 with spin–orbit coupling": ["0.05 (×2): filled", "0.10 (×2): filled", "0.53 (×2): filled", "1.36 (×2): empty"]}, "charge_correction_eV": 0.68, "nearest_atoms": ["Cu 0.00 0.00 -0.57", "Se -1.11 1.58 -1.76", "Pd -0.10 -2.41 -0.26", "Pd 2.50 0.43 -0.50", "Se -2.27 -1.65 -1.08", "Pd -3.03 0.63 -0.53", "Se 1.74 2.62 0.22", "Se 2.04 -3.02 0.63", "Pd -0.35 3.57 -0.58", "Se 3.23 -1.82 -1.00"], "next_states_found": [{"higher_by_eV": {"HSE06": 0.22}, "net_spin_μB": 2, "structure": "One Cu lies 0.25 Å inwards and 0.10 Å sideways from a site of Se, with 1 Se at 2.28 Å and 2 Pd at 2.48 and 2.50 Å. The sheet bends by 0.3 Å across the cell."}]}], "lowest_neutral_shapes_of_the_search": [{"method": "r²SCAN+rVV10, roughly, in the small cell", "above_the_lowest_eV": 0.0, "net_spin_μB": 1, "structure": "One Cu lies 0.36 Å inwards and 0.32 Å sideways from a site of Se, with 1 Se at 2.25 Å and 3 Pd at 2.46, 2.50 and 3.15 Å. The sheet bends by 0.2 Å across the cell."}, {"method": "r²SCAN+rVV10, roughly, in the small cell", "above_the_lowest_eV": 0.08, "net_spin_μB": 1, "structure": "One Cu lies 1.63 Å inwards and 0.47 Å sideways from a site of Se, with 2 Se at 2.26 and 2.54 Å and 2 Pd at 2.42 and 2.49 Å. The sheet bends by 0.1 Å across the cell."}, {"method": "r²SCAN+rVV10, roughly, in the small cell", "above_the_lowest_eV": 0.09, "net_spin_μB": 1, "structure": "One Cu lies 0.07 Å inwards and 0.41 Å sideways from a site of Se, with 2 Se at 2.27 and 2.61 Å and 2 Pd at 2.43 and 2.50 Å. The sheet bends by 0.3 Å across the cell."}, {"method": "r²SCAN+rVV10, roughly, in the small cell", "above_the_lowest_eV": 0.84, "net_spin_μB": 3, "structure": "One Cu lies 0.39 Å inwards from a site of Se, with 1 Se at 2.26 Å and 2 Pd at 2.46 Å. The sheet bends by 0.2 Å across the cell."}], "run_times": ["r²SCAN+rVV10 single point in our DFT code (48 atoms): 26 s on 4 vCPUs (AMD EPYC).", "r²SCAN+rVV10 rough relaxations of the search, up to eight in turn, in our DFT code, 22 runs (48 atoms): 119 to 2,509 s each on 4 vCPUs (AMD EPYC 9755).", "relaxations with a learned potential, and not DFT (48 atoms): 6 s on one shared H100.", "r²SCAN+rVV10 single point in our DFT code, 6 runs (72 atoms): 30 to 152 s each on 16 vCPUs (AMD EPYC, AMD EPYC 9755).", "r²SCAN+rVV10 relaxation in our DFT code, 15 runs (72 atoms): 129 to 565 s each on 16 vCPUs (AMD EPYC 9755, Intel Xeon Platinum 8488C).", "HSE06 single point in our DFT code (72 atoms): 16 s on one H200.", "HSE06 relaxation in our DFT code, 17 runs (72 atoms): 13 to 45 s each on one H100.", "HSE06 search for a lower electronic state in our DFT code, 5 runs (72 atoms): 29 to 42 s each on one H100.", "r²SCAN+rVV10 search for a lower electronic state in our DFT code, 6 runs (72 atoms): 329 to 555 s each on 16 vCPUs (AMD EPYC 9755).", "screened hybrid single point in our DFT code (72 atoms): 26 s on one H200.", "screened hybrid single point with a search for a lower electronic state in our DFT code, 4 runs (72 atoms): 41 to 77 s each on one H100.", "rev-vdW-DF2 single point in our DFT code (72 atoms): 23 s on 16 vCPUs (AMD EPYC).", "rev-vdW-DF2 relaxation with a search for a lower electronic state in our DFT code, 4 runs (72 atoms): 89 to 299 s each on 16 vCPUs (AMD EPYC 9755).", "r²SCAN+rVV10 spin–orbit single point in our DFT code (72 atoms): 11 s on one H200.", "r²SCAN+rVV10 spin–orbit single point with a search for a lower electronic state in our DFT code, 4 runs (72 atoms): 17 to 41 s each on one H100.", "r²SCAN+rVV10 single point in our DFT code (180 atoms): 16 s on one H200.", "r²SCAN+rVV10 relaxation in our DFT code, 4 runs (180 atoms): 22 to 46 s each on one H100."]}